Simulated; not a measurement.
{"formula": "CeAcSbO2", "space_group": "I4mm", "property": "Bader charges", "method": {"name": "r²SCAN, with Bader's analysis of the density", "program": "our DFT code", "known_error": "In our tests on over 100 crystals, our DFT code's and VASP's mean charges of an element differed by 0.01 e in the median, and by about 0.3 e at most, in perchlorates, where our DFT code's match a calculation with all the electrons."}, "notes": ["A Bader charge is not an oxidation state: in a salt it's usually smaller, and in an alloy it also counts how the atoms share the space.", "Our own script averages the atoms' charges, and gives any maximum of the density on a bond between two like atoms of a non-metal or metalloid to those atoms.", "Electrons between the atoms, as in an electride, count as an atom's unless the density has a maximum there.", "The values leave out spin–orbit coupling.", "The remaining notes are on the crystal's structure and ground state.", "r²SCAN leaves the 4f electron of trivalent Ce at the Fermi level, which can make an insulator a metal. A partly filled 4f shell has several states in r²SCAN, and a calculation can end in one that is up to 0.1 eV per atom above the lowest.", "Without a U, r²SCAN can turn an insulating oxide or halide with moments into a metal.", "r²SCAN can give a metal moments that are too large, or that the real one lacks, and can choose the wrong order."], "caution": "The crystal's structure or ground state is in some doubt; see the notes after the results.", "structure": {"cell": {"a": 4.083, "c": 13.68}, "sites": [["Ce", "2a", 0, 0, 0], ["Ac", "2a", 0, 0, 0.3162], ["Sb", "2a", 0, 0, 0.6525], ["O", "4b", 0, 0.5, 0.4179]], "relaxed_in": "r²SCAN", "starting_structure": "a calculated one from the Alexandria database"}, "values": {"mean_charges_e": {"Ce": 2.03, "Ac": 2.07, "Sb": -1.37, "O": -1.37}, "mean_basin_volumes_Å3": {"Ce": 19.4, "Ac": 23.6, "Sb": 43.9, "O": 13.6}}, "ground_state": {"method": "r²SCAN", "program": "our DFT code", "energy_above_hull_meV_per_atom": 9, "magnetic_order": "antiferromagnetic"}, "notes_on_the_results": {"notes": ["The remaining notes are on the crystal's structure and ground state.", "In its magnetic order, a distortion strains the crystal by up to 0.4%, which is averaged out in the structure that is given."]}, "run_times": {"this_property": ["Our DFT code, r²SCAN single point with Bader charges (10 atoms, 400 k-points, spin-polarised): 3.6 min on 16 vCPUs (Intel Xeon)."]}}